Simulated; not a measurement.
{"formula": "Sc4AgAl3", "space_group": "Pmmm", "property": "optical response and colour of a metal", "method": {"name": "r²SCAN", "program": "dft", "known_error": "In our tests on 21 metals, its reflectance near 633 nm missed the measured one by 4 percentage points in the median, but by 19 to 28 in copper, TiN and AuAl₂, and in an earlier test by 38 in VN."}, "notes": ["The spectrum is that of independent particles, without local fields or spin–orbit coupling. The free electrons' damping isn't calculated, but taken as 0.1 eV. The transitions between bands are smeared by 0.1 eV, and their lifetimes, which would smooth peaks and dips, are left out.", "A reflectance is a flat surface's at normal incidence, and the colour is that of its mirror reflection in daylight. They and ε are means over polarisations. The film is free-standing and has that mean ε, and the sunlight is AM1.5G. The sphere is far smaller than the wavelength, and a value for a range is a mean over photon energy.", "The lowest plasmon is taken as the first energy at which ε₁ rises through zero with an ε₂ under 2, or under 5 if that zero is sharp. The strongest peak of energy loss can lie far higher. Over 8 eV ε₁ often grazes zero, so the plasmon can be many eV wide, and another zero could have counted. Its energy hasn't been tested against measurement."], "values": {"unscreened_plasma_energy_of_free_electrons_eV": 3.34, "least_unscreened_plasma_energy_over_polarisations_eV": 2.86, "polarisation_of_plasmon_and_onset": "along a", "lowest_plasmon_eV": 13.63, "interband_onset_eV": null, "reflectance_percent": {"450 nm": 52, "550 nm": 55, "633 nm": 57, "650 nm": 57}, "permittivity_at_633_nm": {"ε1": -1.9, "ε2": 22}, "interband_ε2": {"0.5 eV": 25, "0.75 eV": 28, "1 eV": 25, "1.25 eV": 30, "1.5 eV": 30, "2 eV": 21, "3 eV": 11, "5 eV": 6.6}, "plasmonic_quality_−ε1/ε2_at_633_nm": 0.09, "colour_CIELAB": {"L*": 79, "a*": 0, "b*": 3, "C*": 3}, "sunlight_absorbed_by_an_opaque_piece_percent": 44, "daylight_through_a_10_nm_film_percent": 24, "width_of_hyperbolic_range_eV": 0.0, "absorption_of_a_small_sphere_in_water_um2_per_um3": {"400 to 700 nm": 17, "700 to 1350 nm": 4.4}, "mean_interband_ε2_from_800_to_2500_nm": 27}, "structure": {"cell": {"a": 3.405, "b": 4.783, "c": 9.588}, "sites": [["Sc", "1a", 0, 0, 0], ["Sc", "1c", 0, 0, 0.5], ["Sc", "2r", 0, 0.5, 0.2508], ["Ag", "1f", 0.5, 0.5, 0], ["Al", "1h", 0.5, 0.5, 0.5], ["Al", "2s", 0.5, 0, 0.2508]], "relaxed_in": "r²SCAN", "starting_structure": "a calculated one from the Alexandria database"}, "ground_state": {"method": "r²SCAN", "program": "dft", "energy_above_hull_meV_per_atom": 10, "magnetic_order": "none"}, "notes_on_the_results": {"notes": ["The free electrons' plasma energy is 3.34 eV (3.8 along a, 3.2 along b and 2.9 along c). The plasmon is given for light polarised along a, where the crystal conducts best. That polarisation's ε₁ first rises through zero at 0.67 eV, but with an ε₂ of 21 that is too damped to count as a plasmon. The lowest zero that is sharp, or has little loss, is the plasmon at 13.63 eV.", "Up to 8 eV, the mean ε₂ of the transitions between bands has local peaks of 30 at 1.4 eV and 10 at 6.0 eV. For light polarised along a, the ε₂ of the transitions between bands is already over 1 at 0.3 eV, the lowest energy that is looked at, so no onset is given. A clear window, in which it stays under 1 just above the plasmon, is looked for only where the plasmon lies under 5 eV.", "At 633 nm, depending on the polarisation, it reflects 56% along a, 56% along b and 58% along c, a contrast of 3 points by the unrounded values.", "The absorption of a small sphere of it in water has no strong, clear peak between 0.5 and 5 eV, but rises to 59 μm² per μm³ by 5 eV. The sphere's plasmon needs ε₁ near −3.5 and a small ε₂.", "From 4.52 eV to 4.82 eV, ε₁ is negative for one polarisation and positive for another, and that is the widest of several such stretches. But to count as hyperbolic it has to be larger in size than ε₂ in both, and no such range is 0.05 eV wide. Within that stretch it comes nearest at 4.60 eV, where ε is −0.63 + 6.3i along a, 0.28 + 7.0i along b and −0.73 + 6.8i along c."]}, "run_times": {"this_property": ["r²SCAN single point with independent-particle optics (8 atoms, 378 k-points, 66 empty bands): 30 min on 4 vCPUs (AMD EPYC)."]}}